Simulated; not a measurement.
{"formula": "La2Co2Si", "space_group": "R-3m", "property": "electron–phonon coupling and superconductivity", "method": {"name": "An attempt at harmonic phonons and their coupling to the electrons by linear response in r²SCAN, without spin–orbit coupling", "program": "dft", "known_error": "In our tests, several metals that have been made had an imaginary phonon in PBEsol, and of the 48 that didn't, three had one in r²SCAN."}, "notes": ["The run wasn't on the structure given, but on the one to which it relaxes again in r²SCAN without dispersion forces or moments.", "The remaining notes are on the crystal's structure and ground state.", "r²SCAN puts the magnetic metals Cr, Fe and Co too low in energy beside many of their compounds, so one that has been made can seem unstable, most of all where that element is among its competing phases."], "caution": "The crystal's structure or ground state is in some doubt; see the notes after the results.", "structure": {"cell": {"a": 3.934, "c": 25.15}, "sites": [["La", "6c", 0, 0, 0.4251], ["Co", "6c", 0, 0, 0.311], ["Si", "3a", 0, 0, 0]], "relaxed_in": "r²SCAN+rVV10", "starting_structure": "a calculated one from the Alexandria database"}, "values": {"electron_phonon_coupling_lambda": null, "superconducting_temperature_K": null}, "ground_state": {"method": "r²SCAN+rVV10", "program": "dft", "energy_above_hull_meV_per_atom": 100, "magnetic_order": "antiferromagnetic", "kind_of_order_is_decided_in_this_method": false}, "notes_on_the_results": {"notes": ["No value is given. The ground state has moments, which a run in PBEsol didn't keep, and this calculation is of the crystal without them.", "Its phonons are real at the calculated wavevectors but come out imaginary between them, as they do in a crystal that is nearly unstable, or on a mesh that is too coarse. One such is 0.8i meV, which may be a real instability or the interpolation's fault. There were 4 runs, in which the phonons' mesh, the k-points and the Fermi surface's mesh stood for supercells of the following widths. At 13, 38 and 101 Å, some phonons came out imaginary between the calculated wavevectors. At 14, 29 and 115 Å, the same happened. At 18, 36 and 109 Å, the same happened. At 20, 40 and 121 Å, the same happened. No larger mesh was tried, by our limits on a calculation's memory and time.", "The remaining notes are on the crystal's structure and ground state.", "The crystal's strongest bonds, judged by their lengths, formed layers before its relaxation, and now form a three-dimensional network.", "Learned potentials relaxed some other structures of this formula and put them higher, and DFT didn't calculate them, so one may still be lower.", "The magnetic order is undecided, since the lowest states are too close to rank with confidence. DFT often gives a metal weak moments that the real one lacks, so this one's may not be real."]}, "run_times": {"this_property": ["r²SCAN single point, 2 runs (5 atoms): 9 s (100 k-points) and 16 s (800 k-points) on 4 vCPUs (Intel Xeon).", "r²SCAN relaxation (5 atoms, 432 k-points, 6 steps): 22 s on 4 vCPUs (Intel Xeon).", "r²SCAN DFPT electron–phonon coupling with its ground state, Boltzmann resistivity and Eliashberg equations, completed despite an imaginary phonon, 4 runs (5 atoms): from 6.3 min (432 k-points, 16-point q-mesh, 8,192-point fine k- and q-mesh) to 45 min (512 k-points, 64-point q-mesh, 13,824-point fine k- and q-mesh) on 60 vCPUs (Intel Xeon), summing to 1.7 h.", "Together these used 103 vCPU-hours."]}}